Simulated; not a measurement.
{"formula": "Sr2MnMoO6", "space_group": "I4/m", "property": "Bader charges", "method": {"name": "r²SCAN+U (U = 1.7 eV on Mn and 2.7 eV on Mo), with Bader's analysis of the density", "program": "our DFT code", "known_error": "In our tests on over 100 crystals, our DFT code's and VASP's mean charges of an element differed by 0.01 e in the median, and by about 0.3 e at most, in perchlorates, where our DFT code's match a calculation with all the electrons."}, "notes": ["A Bader charge is not an oxidation state: in a salt it's usually smaller, and in an alloy it also counts how the atoms share the space.", "Our own script averages the atoms' charges, and gives any maximum of the density on a bond between two like atoms of a non-metal or metalloid to those atoms.", "The remaining notes are on the crystal's structure and ground state.", "The gap in r²SCAN+U may be too narrow, but a U on Mo or W can also open a gap in a crystal that is really a metal.", "r²SCAN+U can choose the wrong magnetic order, or give one to a crystal that really has none."], "caution": "The crystal's structure or ground state is in some doubt; see the notes after the results.", "values": {"mean_charges_e": {"Sr": 1.63, "Mn": 1.83, "Mo": 2.64, "O": -1.29}, "mean_basin_volumes_Å3": {"Sr": 15.7, "Mn": 7.8, "Mo": 9.1, "O": 12.6}}, "structure": {"cell": {"a": 5.489, "c": 8.206}, "sites": [["Sr", "4d", 0, 0.5, 0.25], ["Mn", "2a", 0, 0, 0], ["Mo", "2b", 0, 0, 0.5], ["O", "4e", 0, 0, 0.2695], ["O", "8h", 0.2008, 0.2904, 0]], "relaxed_in": "r²SCAN+U (U = 1.7 eV on Mn and 2.7 eV on Mo)", "starting_structure": "a calculated one from the Materials Project"}, "ground_state": {"method": "r²SCAN+U", "program": "our DFT code", "energy_above_hull_meV_per_atom": 21, "magnetic_order": "antiferromagnetic"}, "notes_on_the_results": {"notes": ["The remaining notes are on the crystal's structure and ground state.", "Started from a learned potential's guess instead, DFT relaxes the crystal into another form, with space group I4/m and 12.82 Å³ per atom, which is 17 meV per atom lower.", "The crystal lies 21 meV per atom above another structure of this formula, a measured one (COD 1532956) in space group P2_1/c."]}, "run_times": {"this_property": ["Our DFT code, r²SCAN+U single point with Bader charges (20 atoms, 150 k-points, spin-polarised): 49 s on 16 vCPUs (AMD EPYC)."]}}